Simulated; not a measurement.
{"formula": "BaMn2As2", "space_group": "I4/mmm", "property": "Bader charges", "method": {"name": "r²SCAN, with Bader's analysis of the density", "program": "our DFT code", "known_error": "In our tests on over 100 crystals, our DFT code's and VASP's mean charges of an element differed by 0.01 e in the median, and by about 0.3 e at most, in perchlorates, where our DFT code's match a calculation with all the electrons."}, "notes": ["A Bader charge is not an oxidation state: in a salt it's usually smaller, and in an alloy it also counts how the atoms share the space.", "Our own script averages the atoms' charges, and gives any maximum of the density on a bond between two like atoms of a non-metal or metalloid to those atoms.", "The remaining notes are on the crystal's structure and ground state.", "r²SCAN can choose the wrong magnetic order, or give one to a crystal that really has none."], "caution": "The crystal's structure or ground state is in some doubt; see the notes after the results.", "structure": {"cell": {"a": 4.162, "c": 13.491}, "sites": [["Ba", "2a", 0, 0, 0], ["Mn", "4d", 0, 0.5, 0.25], ["As", "4e", 0, 0, 0.3593]], "relaxed_in": "r²SCAN", "starting_structure": "a calculated one from the Materials Project"}, "values": {"mean_charges_e": {"Ba": 1.38, "Mn": 0.77, "As": -1.46}, "mean_basin_volumes_Å3": {"Ba": 27.6, "Mn": 14.1, "As": 30.5}}, "ground_state": {"method": "r²SCAN", "program": "our DFT code", "energy_above_hull_meV_per_atom": 0, "magnetic_order": "antiferromagnetic"}, "notes_on_the_results": {"notes": ["The remaining notes are on the crystal's structure and ground state.", "Without a U, the gap in r²SCAN of a compound with moments on an open d shell can be several times too narrow."]}, "run_times": {"this_property": ["Our DFT code, r²SCAN single point with Bader charges (5 atoms, 400 k-points, spin-polarised): 29 s on 4 vCPUs (AMD EPYC)."]}}